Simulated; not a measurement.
{"formula": "MgHfPt6", "space_group": "P4/mmm", "property": "optical response and colour of a metal", "method": {"name": "r²SCAN", "program": "dft", "known_error": "In our tests on 21 metals, its reflectance near 633 nm missed the measured one by 4 percentage points in the median, but by 19 to 28 in copper, TiN and AuAl₂, and in an earlier test by 38 in VN."}, "notes": ["The spectrum is that of independent particles, without local fields or spin–orbit coupling. The free electrons' damping isn't calculated, but taken as 0.1 eV. The transitions between bands are smeared by 0.1 eV, and their lifetimes, which would smooth peaks and dips, are left out.", "A reflectance is a flat surface's at normal incidence, and the colour is that of its mirror reflection in daylight. They and ε are means over polarisations. The film is free-standing and has that mean ε, and the sunlight is AM1.5G. The sphere is far smaller than the wavelength, and a value for a range is a mean over photon energy. The dip is the lowest clear local minimum from 390 to 750 nm, and its place is only rough.", "The lowest plasmon is taken as the first energy at which ε₁ rises through zero with an ε₂ under 2, or under 5 if that zero is sharp. The strongest peak of energy loss can lie far higher. Over 8 eV ε₁ often grazes zero, so the plasmon can be many eV wide, and another zero could have counted. Its energy hasn't been tested against measurement."], "structure": {"cell": {"a": 3.979, "c": 7.882}, "sites": [["Mg", "1a", 0, 0, 0], ["Hf", "1b", 0, 0, 0.5], ["Pt", "1c", 0.5, 0.5, 0], ["Pt", "1d", 0.5, 0.5, 0.5], ["Pt", "4i", 0, 0.5, 0.2484]], "relaxed_in": "r²SCAN", "starting_structure": "a calculated one from the Alexandria database"}, "values": {"unscreened_plasma_energy_of_free_electrons_eV": 4.54, "least_unscreened_plasma_energy_over_polarisations_eV": 4.06, "polarisation_of_plasmon_and_onset": "across c", "lowest_plasmon_eV": 21.42, "interband_onset_eV": null, "reflectance_percent": {"450 nm": 65, "550 nm": 57, "633 nm": 54, "650 nm": 54}, "permittivity_at_633_nm": {"ε1": 12, "ε2": 27}, "dip_in_reflectance": {"wavelength_nm": 700, "reflectance_percent": 52}, "interband_ε2": {"0.5 eV": 23, "0.75 eV": 35, "1 eV": 31, "1.25 eV": 27, "1.5 eV": 26, "2 eV": 27, "3 eV": 23, "5 eV": 9.9}, "colour_CIELAB": {"L*": 80, "a*": 0, "b*": -6, "C*": 6}, "sunlight_absorbed_by_an_opaque_piece_percent": 42, "daylight_through_a_10_nm_film_percent": 14, "width_of_hyperbolic_range_eV": 0.0, "absorption_of_a_small_sphere_in_water_um2_per_um3": {"400 to 700 nm": 8.3, "700 to 1350 nm": 4.4}, "mean_interband_ε2_from_800_to_2500_nm": 29}, "ground_state": {"method": "r²SCAN", "program": "dft", "energy_above_hull_meV_per_atom": 0, "magnetic_order": "none"}, "notes_on_the_results": {"notes": ["The free electrons' plasma energy is 4.54 eV (4.8 across c and 4.1 along c). The plasmon is given for light polarised across c, where the crystal conducts best. That polarisation's ε₁ first rises through zero at 0.88 eV, but with an ε₂ of 28 that is too damped to count as a plasmon. The lowest zero that is sharp, or has little loss, is the plasmon at 21.42 eV.", "Up to 8 eV, the mean ε₂ of the transitions between bands has local peaks of 36 at 0.8 eV and 34 at 2.6 eV. For light polarised across c, the ε₂ of the transitions between bands is already over 1 at 0.3 eV, the lowest energy that is looked at, so no onset is given. A clear window, in which it stays under 1 just above the plasmon, is looked for only where the plasmon lies under 5 eV.", "The absorption of a small sphere of it in water has no strong, clear peak between 0.5 and 5 eV, but rises to 54 μm² per μm³ by 5 eV. The sphere's plasmon needs ε₁ near −3.5 and a small ε₂.", "From 0.92 eV to 1.28 eV, ε₁ is negative for one polarisation and positive for another, and that is the widest of several such stretches. But to count as hyperbolic it has to be larger in size than ε₂ in both, and no such range is 0.05 eV wide. Within that stretch it comes nearest at 1.00 eV, where ε is 6.0 + 27i across c and −5.1 + 46i along c."]}, "run_times": {"this_property": ["r²SCAN single point with independent-particle optics (8 atoms, 486 k-points, 147 bands, k·p interpolation between the k-points): 98 s on 4 vCPUs (AMD EPYC)."]}}